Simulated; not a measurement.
{"formula": "HgP2", "space_group": "P6_3/mmc", "property": "Seebeck coefficient against doping and temperature", "of": {"carriers": "electrons"}, "method": {"name": "Boltzmann equation at a constant relaxation time, on HSE06's bands with spin–orbit coupling, as our own script fitted them to its levels and r²SCAN's", "program": "The DFT code and BoltzTraP2 26.3.1", "known_error": "In our tests on 16 doped crystals with gaps under 1 eV in r²SCAN, it missed 66 measured coefficients by 20 μV/K in the median, and nine in ten by under 70."}, "notes": ["BoltzTraP2 interpolated the bands from 222 k-points that symmetry leaves distinct, and misses further points near the edges by about 5 meV.", "Each mass is that of one parabolic band with as many electrons and the same conductivity or Seebeck coefficient. Those are of the electrons alone, and count the undoped crystal's own among them.", "The values without an axis are for grains of all orientations side by side.", "While one sign of carrier conducts, the coefficient depends on how the relaxation time changes with energy, and not on its length. The second set of values has scattering in proportion to the density of states, which in doped crystals missed measurements by more, nearly always falling short, and sometimes had the wrong sign.", "Doping only moves the Fermi level in the static crystal's bands, which is crude at 10²¹ per cm³. Phonon drag and polarons are left out, and whether the crystal can be so doped or so heated isn't calculated."], "caution": "Some of these results are doubtful; see the notes after them.", "structure": {"cell": {"a": 3.264, "c": 14.633}, "sites": [["Hg", "2b", 0, 0, 0.25], ["P", "4f", "1/3", "2/3", 0.042]], "relaxed_in": "r²SCAN+rVV10", "starting_structure": "a calculated one from the Alexandria database"}, "values": {"net_doping_per_cm3": [1e+18, 1e+19, 1e+20, 1e+21], "seebeck_coefficient_microvolt_per_K": {"300 K": [-443, -252, -105, -36], "600 K": [-207, -344, -189, -70], "900 K": [-116, -233, -242, -99]}, "seebeck_coefficient_with_scattering_by_density_of_states_microvolt_per_K": {"300 K": [-379, -195, -39, -16], "600 K": [64, -220, -103, -34], "900 K": [68, -17, -142, -50]}, "seebeck_coefficient_by_axis_microvolt_per_K": {"a": {"300 K": [-446, -255, -107, -34], "600 K": [-263, -351, -191, -67], "900 K": [-146, -256, -243, -97]}, "c": {"300 K": [-432, -243, -96, -46], "600 K": [-60, -316, -180, -81], "900 K": [-30, -159, -237, -107]}}, "conductivity_over_relaxation_time_1e18_per_ohm_m_s": {"300 K": [0.18, 1.8, 17, 120], "600 K": [0.53, 1.7, 16, 120], "900 K": [2.3, 2.8, 14, 120]}, "conductivity_over_relaxation_time_by_axis_1e18_per_ohm_m_s": {"a": {"300 K": [0.21, 2.1, 20, 150], "600 K": [0.57, 2.0, 19, 140], "900 K": [2.6, 3.2, 17, 140]}, "c": {"300 K": [0.12, 1.2, 10, 69], "600 K": [0.43, 1.1, 9.2, 70], "900 K": [1.8, 1.9, 8.4, 69]}}, "undoped_seebeck_coefficient_microvolt_per_K": {"300 K": -92, "600 K": -105, "900 K": -99}, "undoped_seebeck_coefficient_with_scattering_by_density_of_states_microvolt_per_K": {"300 K": 265, "600 K": 132, "900 K": 76}, "undoped_seebeck_coefficient_by_axis_microvolt_per_K": {"a": {"300 K": -220, "600 K": -169, "900 K": -129}, "c": {"300 K": 150, "600 K": 43, "900 K": -14}}, "undoped_conductivity_over_relaxation_time_1e18_per_ohm_m_s": {"300 K": 0.012, "600 K": 0.49, "900 K": 2.3}, "undoped_conductivity_over_relaxation_time_by_axis_1e18_per_ohm_m_s": {"a": {"300 K": 0.012, "600 K": 0.51, "900 K": 2.5}, "c": {"300 K": 0.013, "600 K": 0.44, "900 K": 1.8}}, "undoped_carriers_of_each_sign_per_cm3": {"300 K": 3.6e+16, "600 K": 1.6e+18, "900 K": 8.8e+18}, "fermi_level_above_the_conduction_band_bottom_eV": {"300 K": [-0.07, 0.0, 0.11, 0.33], "600 K": [-0.15, -0.07, 0.07, 0.33], "900 K": [-0.18, -0.14, 0.02, 0.31]}, "conductivity_mass_in_electron_masses": {"300 K": [0.16, 0.16, 0.17, 0.23], "600 K": [0.17, 0.17, 0.18, 0.24], "900 K": [0.19, 0.19, 0.2, 0.24]}, "seebeck_mass_in_electron_masses": {"300 K": [0.68, 0.69, 0.82, 1.2], "600 K": [0.84, 0.85, 0.94, 1.2], "900 K": [0.97, 0.98, 1.0, 1.2]}, "highest_power_factor_over_relaxation_time_1e10_W_per_m_K2_s": {"300 K": 22, "600 K": 68, "900 K": 120}, "doping_at_that_power_factor_per_cm3": {"300 K": 3e+20, "600 K": 4e+20, "900 K": 5e+20}, "seebeck_coefficient_at_that_power_factor_microvolt_per_K": {"300 K": -71, "600 K": -113, "900 K": -133}, "with_a_coefficient_of_at_least_100_microvolt_per_K": {"highest_power_factor_over_relaxation_time_1e10_W_per_m_K2_s": {"300 K": 19}, "doping_at_that_power_factor_per_cm3": {"300 K": 1e+20}, "seebeck_coefficient_at_that_power_factor_microvolt_per_K": {"300 K": -100}}, "gap_of_these_bands_eV": 0.27}, "ground_state": {"method": "r²SCAN+rVV10", "program": "dft", "energy_above_hull_meV_per_atom": 38, "magnetic_order": "none"}, "notes_on_the_results": {"notes": ["The bands are r²SCAN's, corrected by a fit to HSE06's own levels at 60 k-points. Near the edges the fit misses a point that is left out of it by about 14 meV, on average.", "The bands have a gap of 0.27 eV, against a gap of 0.36 eV in r²SCAN with spin–orbit coupling.", "Within 0.3 eV of their bottom, the conduction bands have minima at a point near k = (0.5, 0, 0.37) (6 valleys), at a point near k = (0.35, 0, 0) (6 valleys, 0.13 eV higher) and at K (2 valleys, 0.21 eV higher). Here k is in the reciprocal axes of the conventional cell. Near the conduction band's bottom the fit misses one of HSE06's own levels by 29 meV, so a valley there may be only the fit's, and the electrons' masses and coefficients may be well off. Valleys with a barrier of under 15 meV between them count as one.", "The undoped crystal's own electrons and holes change the coefficient by 10 μV/K or more up to 10¹⁹ per cm³ at 600 K and up to 10¹⁹ at 900 K, and the second set's often at heavier doping and lower temperature too. Those values hang on the gap, and on giving electrons and holes the same relaxation time.", "The undoped values hang on the gap, and the coefficient above all on the assumption that electrons and holes have the same relaxation time. At 300, 600 and 900 K the two sets disagree even in its sign, so the bands alone don't settle it. At 300 K they hold only for a perfect crystal, since a real one's defects can outnumber so few carriers.", "The highest power factor is sought among the dopings of 10¹⁷ to 10²¹ per cm³ that give the coefficient the carriers' own sign, and leave the Fermi level within 0.5 eV of the gap. At 300 K its coefficient is under 100 μV/K in size, so the carriers' own conduction of heat would leave a poor thermoelectric.", "The remaining notes are on the crystal's structure and ground state.", "Another structure of this formula, one built by analogy with a form of CdP₂, in space group Pna2_1, lies 34 meV per atom below the crystal.", "In r²SCAN+rVV10, a gap as narrow as this crystal's is often half the real one, or less."]}, "run_times": {"this_property": ["r²SCAN single point, 2 runs (6 atoms): 5 s (98 k-points) and 7 s (432 k-points) on 4 vCPUs (AMD EPYC).", "r²SCAN single point with band energies, 3 runs (6 atoms, 300 k-points): from 4 s (bands at 10 k-points) to 7 s (bands at 98 k-points) on 4 vCPUs, summing to 17 s.", "r²SCAN+SOC single point with band energies, 3 runs (6 atoms, 162 k-points): from 7 s (bands at 38 k-points) to 18 s (bands at 139 k-points) on 16 vCPUs (AMD EPYC), summing to 41 s.", "r²SCAN+SOC single point with band energies, 4 runs (6 atoms, 162 k-points): from 12 s (bands at 20 k-points) to 14 s (bands at 26 k-points) on 4 vCPUs (AMD EPYC), summing to 52 s.", "Gaussian-process model of a hybrid's correction to the bands, 4 runs: 1 s each on 4 vCPUs (AMD EPYC), summing to 4 s.", "HSE06+SOC single point with band energies, 3 runs (6 atoms, 72 k-points, light settings): from 58 s (bands at 14 k-points) to 79 s (bands at 18 k-points) on 16 vCPUs (AMD EPYC), summing to 3.3 min.", "BoltzTraP2, band interpolation and Boltzmann transport (6 atoms, 6 bands, 222 irreducible k-points): 19 s on 4 vCPUs (AMD EPYC).", "BoltzTraP2, band interpolation and search for valleys (6 atoms, 6 bands, 222 irreducible k-points): 13 s on 4 vCPUs (AMD EPYC).", "Together these used 71 vCPU-minutes."]}}